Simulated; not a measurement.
{"material": "amorphous In₄₉Sn₃₉Si₁₂ oxide", "family": "amorphous oxide semiconductors", "design": {"base": "In", "second": "Si", "second_percent": 12, "third": "Sn", "third_percent": 39, "fourth": null, "fourth_percent": 0}, "nominal_atomic_percent": {"In": 17.79, "O": 63.7, "Si": 4.36, "Sn": 14.16}, "method": "One cell of this glass, which learned potentials quenched from the melt and DFT then relaxed. One cell's values scatter about the glass's. Springs kept the hot anions from pairing. So fast a quench leaves more disorder than a real glass has, and the composition may really crystallise or unmix. VASP then calculated the cells in r²SCAN+rVV10 at one k-point, without spin. A cell counts as relaxed if no force is over 0.15 eV/Å. A learned potential proposes how the ions follow a strain or a field, and directions in which it slides are pinned. That can leave one cell's modulus a fifth too high. The moduli are Voigt's averages, an upper bound. Neighbours are counted within 1.32 times the cation's usual distance to its three nearest anions, and their means are over the cations. The mean bond length averages each kind of bond's median. The formation energy is from the elements' crystals and molecules, whose runs had their own cutoff and k-meshes, with no correction. The electrons' responses are plain r²SCAN's. ε∞ is from our DFT code, by perturbation theory on a 3×3×3 mesh, with the cells as VASP had relaxed them. The ions' part of κ is VASP's, with Born charges from a finite field at one k-point. The spectrum is VASP's, of independent electrons on a 3×3×3 mesh, with the empty bands raised by HSE06's shift. Tauc's line is fitted where α is 30,000 to 200,000 per cm, and no gap is given where it ends well below the cells' lowest transitions. The index is at 633 nm, from our DFT code's ε∞, with that spectrum's dispersion.", "check_against_measurements": {"summary": "Against measurements on dense films and bulk glasses of oxides and oxynitrides, this method's mean error, and its root-mean-square error in a change, were: density 1% low and 5% (45 cases); Young's modulus 18% low and 21% (29 cases); index 1% high and 3% (34 cases); dielectric constant κ 3% low and 37% (76 cases); Tauc gap 13% low and 23% (31 cases, and 1 with no value). Over amorphous materials of all sorts, they were 1% high and 2% for 50 bond lengths, and 1% high and 13% for 53 coordination numbers. No formation energy or thermal conductivity was compared. Those cases had ε∞ from VASP's finite field at one k-point, so the index and κ with our DFT code's ε∞ haven't been compared with measurements.", "properties": {"density": {"bar": "met", "least_change_taken_as_resolved": "12%"}, "Young's modulus": {"bar": "missed, with an error in a change of 21% (23% among films), against a bar of 11% and 64% for predicting no change", "least_change_taken_as_resolved": "26%"}, "refractive index": {"bar": "missed, with an error in a change of 4.1% among films, against a bar of 3.5% and 19% for predicting no change", "least_change_taken_as_resolved": "7%"}, "dielectric constant κ": {"bar": "missed, with an error in a change of 37% (45% among films), against a bar of 15% and 90% for predicting no change", "least_change_taken_as_resolved": "57%"}, "mean bond length": {"bar": "missed, with an error in a change of 2.7% among films, against a bar of 2% and 22% for predicting no change", "least_change_taken_as_resolved": "4%"}, "mean coordination number": {"bar": "missed, with an error in a change of 13% (15% among films), against a bar of 10% and 69% for predicting no change", "least_change_taken_as_resolved": "17%"}}}, "atoms_in_the_cell": {"In": 18, "O": 63, "Si": 4, "Sn": 14}, "density_g_per_cm3": 6.302, "youngs_modulus_gpa": 125.716, "mean_coordination": 5.556, "mean_bond_length_angstrom": 2.075, "formation_energy_ev_per_atom": -1.924, "static_dielectric_constant": 13.578, "refractive_index": 2.079, "bulk_modulus_gpa": 132.163, "shear_modulus_gpa": 46.858, "electronic_dielectric_constant": 4.119, "hse06_gap_between_levels_at_gamma_ev": 2.36, "failures": [], "structure_from_the_learned_potential": {"cubic_cell_side_angstrom": 10.858, "positions_angstrom": {"In": [[9.006, 7.944, 5.491], [1.353, 8.289, 7.647], [10.616, 0.322, 7.174], [7.072, 1.966, 2.459], [2.033, 10.237, 1.824], [10.187, 2.64, 4.55], [5.502, 2.339, 5.261], [8.684, 6.681, 8.87], [4.26, 8.083, 9.801], [0.867, 9.187, 4.55], [5.837, 5.896, 6.672], [6.119, 4.626, 0.124], [5.67, 2.3, 8.517], [3.116, 5.453, 1.502], [8.33, 3.653, 6.997], [9.948, 9.678, 10.318], [8.626, 6.975, 1.106], [0.422, 2.5, 1.167]], "O": [[3.68, 9.974, 0.085], [6.045, 3.611, 6.713], [3.737, 1.093, 5.865], [4.816, 4.16, 1.695], [9.063, 0.368, 8.777], [7.53, 3.011, 0.698], [3.941, 3.297, 4.268], [0.633, 5.177, 5.418], [6.643, 3.554, 3.726], [5.531, 9.377, 8.692], [2.759, 4.05, 7.293], [4.305, 6.118, 10.69], [9.708, 0.713, 0.646], [7.524, 5.503, 7.721], [7.218, 6.681, 5.106], [4.237, 6.0, 5.308], [7.667, 5.926, 10.525], [10.315, 7.053, 10.315], [4.846, 9.223, 5.734], [0.871, 8.932, 0.596], [10.373, 2.956, 10.184], [2.639, 9.046, 3.352], [9.196, 5.669, 2.586], [2.682, 1.063, 3.335], [7.212, 10.827, 1.77], [1.537, 2.702, 5.138], [6.222, 0.803, 4.179], [10.541, 7.46, 4.043], [2.241, 3.464, 1.507], [8.933, 4.326, 5.093], [2.258, 5.508, 3.549], [8.383, 8.694, 9.233], [1.307, 0.201, 5.551], [1.389, 6.227, 7.726], [10.416, 4.322, 7.691], [8.995, 1.479, 3.249], [2.976, 9.497, 8.229], [6.195, 0.669, 7.126], [4.917, 3.948, 9.41], [9.031, 8.927, 1.191], [6.772, 6.505, 2.24], [9.823, 6.726, 7.014], [1.73, 0.935, 0.433], [7.588, 9.253, 6.499], [7.682, 2.874, 8.79], [2.215, 8.042, 5.731], [1.14, 6.352, 1.359], [4.454, 6.712, 8.062], [5.752, 8.491, 0.766], [2.162, 7.363, 9.863], [9.54, 1.91, 6.366], [6.721, 0.604, 9.957], [0.215, 10.428, 2.96], [3.982, 1.021, 8.744], [1.958, 4.419, 9.936], [10.558, 9.204, 6.407], [5.037, 1.367, 1.533], [0.611, 9.907, 8.91], [8.383, 9.402, 4.016], [4.175, 7.012, 2.514], [5.63, 8.677, 3.451], [10.82, 3.666, 2.861], [1.252, 1.46, 8.278]], "Si": [[2.355, 1.282, 4.965], [0.947, 7.384, 0.087], [0.152, 5.641, 6.892], [5.619, 7.656, 2.18]], "Sn": [[7.648, 5.235, 3.805], [0.931, 3.324, 8.723], [0.275, 5.685, 3.274], [3.734, 2.58, 2.367], [7.351, 10.153, 8.316], [2.66, 4.525, 5.289], [9.142, 10.481, 2.456], [2.317, 0.15, 9.537], [4.401, 10.491, 7.251], [8.574, 1.875, 10.228], [3.406, 5.259, 8.906], [3.767, 7.841, 4.48], [5.634, 10.565, 0.564], [6.593, 9.846, 4.812]]}}, "structure_relaxed_by_dft": {"cubic_cell_side_angstrom": 10.851, "positions_angstrom": {"In": [[8.999, 7.949, 5.49], [1.353, 8.271, 7.641], [10.606, 0.323, 7.172], [7.065, 1.967, 2.469], [2.043, 10.238, 1.821], [10.185, 2.646, 4.549], [5.5, 2.341, 5.272], [8.679, 6.681, 8.862], [4.265, 8.079, 9.79], [0.867, 9.182, 4.545], [5.833, 5.894, 6.665], [6.121, 4.632, 0.136], [5.657, 2.296, 8.52], [3.112, 5.444, 1.5], [8.319, 3.65, 6.996], [9.944, 9.674, 10.308], [8.621, 6.973, 1.107], [0.415, 2.49, 1.171]], "O": [[3.686, 9.966, 0.085], [6.024, 3.624, 6.722], [3.736, 1.087, 5.862], [4.818, 4.152, 1.701], [9.057, 0.371, 8.771], [7.52, 3.002, 0.701], [3.931, 3.282, 4.274], [0.628, 5.169, 5.411], [6.63, 3.558, 3.737], [5.531, 9.353, 8.655], [2.759, 4.039, 7.299], [4.311, 6.12, 10.691], [9.707, 0.715, 0.646], [7.521, 5.508, 7.71], [7.202, 6.695, 5.098], [4.231, 5.991, 5.306], [7.67, 5.917, 10.516], [10.313, 7.066, 10.293], [4.835, 9.215, 5.71], [0.887, 8.936, 0.589], [10.367, 2.957, 10.173], [2.646, 9.047, 3.349], [9.189, 5.665, 2.587], [2.677, 1.065, 3.333], [7.209, 10.809, 1.781], [1.533, 2.7, 5.146], [6.226, 0.807, 4.185], [10.539, 7.454, 4.047], [2.239, 3.455, 1.498], [8.92, 4.328, 5.092], [2.265, 5.516, 3.551], [8.371, 8.693, 9.225], [1.309, 0.192, 5.552], [1.383, 6.211, 7.725], [10.399, 4.316, 7.687], [8.999, 1.495, 3.238], [2.969, 9.488, 8.213], [6.191, 0.678, 7.119], [4.9, 3.929, 9.432], [9.04, 8.921, 1.194], [6.764, 6.485, 2.231], [9.813, 6.726, 7.006], [1.73, 0.938, 0.426], [7.572, 9.251, 6.489], [7.668, 2.869, 8.786], [2.211, 8.018, 5.723], [1.134, 6.352, 1.357], [4.457, 6.704, 8.061], [5.761, 8.479, 0.752], [2.171, 7.358, 9.851], [9.531, 1.908, 6.362], [6.713, 0.588, 9.953], [0.223, 10.428, 2.957], [3.972, 1.018, 8.735], [1.951, 4.424, 9.941], [10.546, 9.197, 6.406], [5.022, 1.349, 1.542], [0.611, 9.899, 8.901], [8.387, 9.408, 4.011], [4.17, 7.007, 2.509], [5.637, 8.681, 3.428], [10.828, 3.668, 2.861], [1.248, 1.462, 8.278]], "Si": [[2.353, 1.28, 4.964], [0.952, 7.384, 0.083], [0.142, 5.633, 6.885], [5.618, 7.647, 2.167]], "Sn": [[7.637, 5.24, 3.807], [0.934, 3.327, 8.717], [0.279, 5.687, 3.267], [3.732, 2.579, 2.369], [7.346, 10.151, 8.302], [2.659, 4.521, 5.292], [9.145, 10.482, 2.452], [2.312, 0.146, 9.526], [4.398, 10.478, 7.237], [8.569, 1.875, 10.222], [3.412, 5.249, 8.91], [3.759, 7.825, 4.468], [5.636, 10.552, 0.576], [6.588, 9.833, 4.793]]}}, "run_times": ["r²SCAN response to a field in our DFT code, 4 runs (99 to 102 atoms): 26 to 32 s each on one H100."]}